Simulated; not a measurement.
{"formula": "Mn3O4F2", "space_group": "P-1", "property": "magnetic ground state among collinear orders", "method": {"name": "r²SCAN+U (U = 1.7 eV on Mn)", "program": "dft", "known_error": "On oxides and halides with a U in our tests, it told rightly whether a magnet has a net moment or is an antiferromagnet in 158 of 184, missed measured ordered moments by 0.3 μB on average, and gave an order to 10 of 11 that really have none. Its competing phases and elements may have used any of our builds. Put on one zero, their energies agreed within 0.13 meV per atom in nine of ten, but about one magnetic run in fifty ended in another state."}, "notes": ["The moments are spins alone, and a site's is that within a sphere whose radius is about 0.4 of its atom's shortest bond.", "A label such as Mn1 counts that element's sites, in the structure's order.", "In our tests on oxides, the gap in r²SCAN with a U missed measured ones by 0.5 eV on average, and was about as often too wide as too narrow."], "caution": "Some of these results are doubtful; see the notes after them.", "structure": {"cell": {"a": 5.407, "b": 5.437, "c": 6.884, "alpha": 74.39, "beta": 73.78, "gamma": 75.99}, "sites": [["Mn", "1a", 0, 0, 0], ["Mn", "1b", 0, 0, 0.5], ["Mn", "2i", 0.3057, 0.3451, 0.1735], ["Mn", "2i", 0.3101, 0.3591, 0.6673], ["O", "2i", 0.0362, 0.6521, 0.6649], ["O", "2i", 0.0889, 0.125, 0.7008], ["O", "2i", 0.2118, 0.2569, 0.9603], ["O", "2i", 0.4275, 0.4352, 0.3748], ["F", "2i", 0.337, 0.7091, 0.9819], ["F", "2i", 0.4008, 0.9387, 0.3268]], "relaxed_in": "r²SCAN+U (U = 1.7 eV on Mn)", "starting_structure": "a calculated one from the Materials Project"}, "values": {"magnetic_order": "antiferromagnetic", "kind_of_order_is_decided_in_this_method": true, "net_moment_μB_per_formula_unit": 0.0, "site_moments_μB": {"Mn1": [3.4, -3.4], "Mn2": [3.33, -3.33], "Mn3": [3.28, -3.28], "Mn4": [2.59, -2.59], "O1": [0.04, -0.04], "O2": [0.04, -0.04], "O3": [0.04, -0.04], "F2": [0.05, -0.05]}, "list_of_orders": [{"order": "the ground state's order (spins opposed in none of the Mn2–Mn3 pairs at 2.92 Å, none of the Mn4–Mn4 pairs at 2.98 Å, all of the Mn1–Mn4 pairs at 3.00 Å, none of the Mn1–Mn3 pairs at 3.40 Å, all of the Mn3–Mn4 pairs at 3.47 Å, none of the Mn2–Mn4 pairs at 3.51 Å and all of the Mn1–Mn3 pairs at 3.80 Å)", "energy_meV_per_magnetic_atom": -5.8}, {"order": "spins opposed in all of the Mn2–Mn3 pairs at 2.92 Å, none of the Mn4–Mn4 pairs at 2.98 Å, all of the Mn1–Mn4 pairs at 3.00 Å, none of the Mn1–Mn3 pairs at 3.40 Å, all of the Mn3–Mn4 pairs at 3.47 Å, all of the Mn2–Mn4 pairs at 3.51 Å and all of the Mn1–Mn3 pairs at 3.80 Å", "energy_meV_per_magnetic_atom": -1.6}, {"order": "parallel spins", "energy_meV_per_magnetic_atom": 0}, {"order": "spins opposed in none of the Mn2–Mn3 pairs at 2.92 Å, all of the Mn4–Mn4 pairs at 2.98 Å, none of the Mn1–Mn4 pairs at 3.00 Å, none of the Mn1–Mn3 pairs at 3.40 Å, half of the Mn3–Mn4 pairs at 3.47 Å, none of the Mn2–Mn4 pairs at 3.51 Å and all of the Mn1–Mn3 pairs at 3.80 Å", "energy_meV_per_magnetic_atom": 11.2}]}, "ground_state": {"method": "r²SCAN+U", "program": "dft", "energy_above_hull_meV_per_atom": 34}, "notes_on_the_results": {"notes": ["By their coarse meshes of k-points, the list's energies can be several meV off.", "Spins are parallel out to 2.91 Å, and opposed in all of the Mn1–Mn4 pairs at 2.98 Å and in none of the Mn3–Mn3 pairs at 3.11 Å. The pairs that F bridges at over 140° are Mn–F–Mn at 3.79 Å (140°), all opposed; and Mn–F–Mn at 3.92 Å (142°), all parallel.", "This is the lowest state found from 45 collinear starts. The list's distances and energies, per Mn, are from rougher runs with fewer k-points, on the structure relaxed from parallel spins. With the two compared states relaxed and with the full k-points, this state lies 9.2 meV per Mn below parallel spins. The list leaves out further states, from +0.5 up.", "The electrons with a U may settle in several states, and this is the lowest that a search found in this cell."]}}